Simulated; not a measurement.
{"formula": "Rb3TbSc2Se6", "space_group": "C2/m", "property": "refractive index and optical absorption", "method": {"name": "r²SCAN+rVV10 by independent particles, moved to HSE06's gap, without excitons, local fields, phonons or spin–orbit coupling", "program": "our DFT code", "known_error": "We have no test with 4f electrons held in the core, and in our tests on 54 other crystals with direct gaps over 1.2 eV, it missed the refractive index measured below the gap by 3% on average."}, "notes": ["The 4f electrons of Tb are held in the core, so every transition from or to them is missing, and the real crystal can absorb light below these onsets.", "The onsets share the error of HSE06's gap. In our tests on six semiconductors with 4f electrons in the core, HSE06's gap was narrower than the measured one, mostly an edge of absorption, by 0.35 eV on average and by up to 0.6.", "Coordinates of k are in the reciprocal axes of the conventional cell.", "The remaining notes are on the crystal's structure and ground state.", "Tb is calculated as trivalent, with its 4f electrons held in the core, so their moment and levels are left out. Its PAW file is pslibrary's, regenerated with an added f projector that was set by agreement with VASP.", "The gap in r²SCAN+rVV10 is typically 20 to 30% too narrow, by our tests."], "caution": "Some of these results are doubtful; see the notes after them.", "values": {"refractive_index_at_long_wavelengths": 2.35, "electronic_permittivity": 5.53, "refractive_index_at_589_nm": 2.54, "refractive_index_at_589_nm_by_polarisation": {"perpendicular to the ab plane": 2.39, "along b": 2.6, "along a": 2.6}, "birefringence_at_long_wavelengths": 0.138, "birefringence_at_589_nm": 0.209, "abbe_number": null, "onset_of_direct_absorption_at_1_per_μm_eV": 3.17, "onset_above_band_gap_eV": 0.76, "onset_of_direct_absorption_at_10_per_μm_eV": 3.27, "direct_absorption_at_589_nm_per_μm": 0, "efficiency_of_an_ideal_solar_cell_0.5_μm_thick_by_direct_absorption_percent": 2.3}, "structure": {"cell": {"a": 7.047, "b": 12.203, "c": 8.209, "beta": 106.65}, "sites": [["Rb", "2a", 0, 0, 0], ["Rb", "4g", 0, 0.3368, 0], ["Tb", "2d", 0, 0.5, 0.5], ["Sc", "4h", 0, 0.167, 0.5], ["Se", "4i", 0.2174, 0, 0.6902], ["Se", "8j", 0.2369, 0.327, 0.6917]], "relaxed_in": "r²SCAN+rVV10", "starting_structure": "a calculated one from the Alexandria database"}, "ground_state": {"method": "r²SCAN+rVV10", "program": "our DFT code", "energy_above_hull_meV_per_atom": 7, "magnetic_order_without_4f_moments": "none"}, "notes_on_the_results": {"notes": ["Every transition is moved up by 0.61 eV, which makes the least direct gap 3.04 eV, as in HSE06. The band gap in HSE06 is 2.41 eV, and without phonons nothing is absorbed between the two.", "The transition across r²SCAN+rVV10's least direct gap, at a point near k = (0, 0.89, 0), is weak: its Kane energy 2|p|²/m is 0.02 eV, as a mean over polarisations. The first transition at that point whose mean Kane energy is 1 eV or more lies 0.48 eV higher.", "Some polarisation reaches 1 per μm at 3.17 eV, and at 3.27 eV all of them do, a spread of 0.11 eV. The first polarisation lies along a and the last perpendicular to the ab plane, 89° apart.", "Up to 10 eV, the mean ε₂, smoothed by 0.1 eV, has peaks of 8.2 at 3.6 eV, 7.1 at 5.4 eV and 5.8 at 7.7 eV.", "The mean index rises by 0.1804 from 656 to 486 nm, for an Abbe number of 8.5, which doesn't count, since with phonons the crystal would absorb some of that light across its indirect gap.", "Sunlight (AM1.5G) offers 7.3 mA/cm² above the band gap of 2.41 eV, of which a film 500 nm thick on a mirror, with no reflection at its front, absorbs 1.2 by direct transitions. With only the radiative loss of a perfect absorber with that gap, a film's efficiency would be 2.3%. With so indirect a gap a real film also absorbs with a phonon's help, as silicon does, and could be far more efficient."]}, "run_times": {"this_property": ["Our DFT code, HSE06 single point with band energies (12 atoms, 30 k-points, bands at 6 k-points): 3.0 min on 16 vCPUs (Intel Xeon).", "Our DFT code, r²SCAN+rVV10 single point with independent-particle optics (12 atoms, 48 k-points, 154 bands, k·p interpolation between the k-points): 2.4 min on 4 vCPUs (Intel Xeon).", "Our DFT code, r²SCAN+rVV10 single point with independent-particle optics (12 atoms, 48 k-points, 1 k-point for the optics, 38 empty bands): 60 s on 4 vCPUs (Intel Xeon).", "Together these used 61 vCPU-minutes."]}}